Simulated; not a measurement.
{"formula": "GdCr3(BO3)4", "space_group": "R32", "property": "band gap", "method": {"name": "HSE06, without phonons or spin–orbit coupling", "program": "dft", "known_error": "In our tests on 44 magnetic insulators of 3d metals, HSE06 missed the measured gap, mostly an edge of absorption, by 0.7 eV on average, and was usually too wide."}, "notes": ["The least direct gap is taken within one spin.", "HSE06's band edges were sought on its k-mesh, at points where the ground state's bands lie at or near their edges, and where its own levels pointed to a narrower gap. So a place that symmetry doesn't fix is usually taken from those bands, and is only rough.", "Excitations within a partly filled d shell can absorb light far below this gap.", "HSE06 with spin–orbit coupling isn't set up here for magnets.", "Coordinates of k are in the reciprocal axes of the conventional cell.", "The remaining notes are on the crystal's structure and ground state.", "r²SCAN+U can choose the wrong magnetic order, or give one to a crystal that really has none."], "values": {"band_gap_eV": 4.79, "gap_type": "indirect", "valence_top_at": "near k = (0, 0, 0.87)", "conduction_bottom_at": "Γ", "least_direct_gap_eV": 4.85, "least_direct_gap_at": "Γ", "band_gap_with_spin_orbit_eV": null, "sizes_of_the_largest_moments_within_atomic_spheres_μB": {"Gd": 6.91, "Cr": 2.46}}, "structure": {"cell": {"a": 9.497, "c": 7.505}, "sites": [["Gd", "3a", 0, 0, 0], ["Cr", "9d", 0.4448, 0, 0], ["B", "3b", 0, 0, 0.5], ["B", "9e", 0.5567, 0, 0.5], ["O", "9e", 0.145, 0, 0.5], ["O", "9e", 0.4112, 0, 0.5], ["O", "18f", 0.0289, 0.8139, 0.1832]], "relaxed_in": "r²SCAN+U (U = 1 eV on Cr)", "starting_structure": "a calculated one from the Materials Project"}, "ground_state": {"method": "r²SCAN+U", "program": "dft", "energy_above_hull_meV_per_atom": 9, "band_gap_eV": 3.19, "magnetic_order": "ferromagnetic"}, "notes_on_the_results": {"notes": ["Both edges belong to the majority spin."]}, "run_times": {"this_property": ["HSE06 single point with band energies (20 atoms, 3×3×3 k-mesh, bands at 7 k-points, spin-polarised): 60 s on 16 vCPUs (AMD EPYC)."]}}